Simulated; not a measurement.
{"formula": "NbW", "space_group": "P4/nmm", "property": "plasma frequency and Fermi velocity", "method": {"name": "r²SCAN", "program": "The DFT code and BoltzTraP2 26.3.1", "known_error": "In our tests on 28 metals, its plasma frequencies missed the measured ones by 13% in the median and were mostly too high, most of all in the magnets Fe and FeSn, at 1.7 and 2.6 times the measured."}, "notes": ["BoltzTraP2 interpolated the bands from 356 irreducible k-points. The sums over the Fermi surface are at 300 K, without spin–orbit coupling. The plasma frequency is Drude's, unscreened. All electrons are taken to have one mean free path λ, which isn't calculated. Correlations that make electrons heavier are left out."], "values": {"plasma_frequency_eV": 7.58, "rms_fermi_velocity_1e5_m_per_s": 8.14, "resistivity_times_mean_free_path_1e-16_ohm_m2": 7.3, "lowest_plasma_frequency_eV": 7.42, "highest_plasma_frequency_eV": 7.67, "resistivity_times_mean_free_path_along_best_axis_1e-16_ohm_m2": 7.06, "resistivity_times_mean_free_path_along_worst_axis_1e-16_ohm_m2": 7.84}, "structure": {"origin_choice": 2, "cell": {"a": 4.546, "c": 6.495}, "sites": [["Nb", "2a", 0.75, 0.25, 0], ["Nb", "2c", 0.25, 0.25, 0.2542], ["W", "2b", 0.75, 0.25, 0.5], ["W", "2c", 0.25, 0.25, 0.7424]], "relaxed_in": "r²SCAN", "starting_structure": "a calculated one from the Alexandria database"}, "ground_state": {"method": "r²SCAN", "program": "dft", "energy_above_hull_meV_per_atom": 10, "magnetic_order": "none"}, "notes_on_the_results": {"notes": ["The plasma frequency is 7.67 eV in the ab plane and 7.42 along c, with a root mean square of 7.58. On their own k-mesh, these sums have 0.56 states per eV and atom at the Fermi level.", "The resistivity times λ is 7.06 × 10⁻¹⁶ Ω m² in the ab plane and 7.84 along c, with a harmonic mean of 7.30.", "The remaining notes are on the crystal's structure and ground state.", "The crystal lies 10 meV per atom above another structure of this formula, one from OQMD in space group Fd-3m."]}, "run_times": {"this_property": ["r²SCAN single point with band energies, 2 runs (8 atoms, 360 k-points): 24 s (bands at 60 k-points) and 31 s (bands at 144 k-points) on 4 vCPUs (Intel Xeon).", "r²SCAN single point with band energies, 3 runs (8 atoms, 360 k-points): from 10 s (bands at 356 k-points) to 12 s (bands at 320 k-points) on 16 vCPUs (Intel Xeon), summing to 34 s.", "BoltzTraP2, band interpolation and Boltzmann transport, 3 runs (8 atoms): from 16 s (8 bands, 60 irreducible k-points) to 21 s (10 bands, 356 irreducible k-points) on 4 vCPUs (AMD EPYC), summing to 56 s.", "Together these used 16 vCPU-minutes."]}}